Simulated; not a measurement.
{"formula": "In2S3", "space_group": "I4_1/amd", "property": "point defect", "of": {"defect": "Zr on In's site", "site": ["In", "16h", 0, 0.018, 0.6679]}, "method": {"name": "HSE06 supercell at one k-point, with the atoms held where r²SCAN left them after a search in PBEsol, and corrected for its size", "program": "VASP 6.6.1, with our DFT code for the band gap and the permittivities, and pydefect 0.10.1 for the correction", "known_error": "Twenty donors' levels were 0.13 eV from measured ones on average, but the eight deeper than 0.1 eV were 0.3 off and the worst 1.2."}, "notes": ["Charges from +1 to −1 were calculated, in a supercell of 80 atoms whose images lie 10.9 Å apart. There, at one mean-value k-point, away from Γ, VASP relaxed twelve defect structures with PBEsol, and then, with r²SCAN, the best at each charge that the defect held. A relaxation stops, often at its first step in the second functional, once it is predicted to gain under 4 meV more in the first or 8 meV in the second, and that gain is counted. One that runs out of steps may have up to 50 meV left. The size correction (after Kumagai and Oba) uses a static permittivity of 12.2 to 12.8 by axis. Of three sites it is on the one that is lowest at a charge of +1, by 0.02 and 0.51 eV in PBEsol. Its other charges were started only there, and on another site its levels may differ.", "Only the nearest neighbours are listed, so longer bonds may be left out.", "A shallow level's depth isn't the hybrid's own, since the model takes its mass and permittivity from the study in r²SCAN.", "The remaining notes are on the crystal's structure and ground state.", "The gap in r²SCAN is typically 20 to 30% too narrow, by our tests."], "caution": "Some of these results are doubtful; see the notes after them.", "structure": {"origin_choice": 2, "cell": {"a": 7.678, "c": 32.653}, "sites": [["In", "8c", 0, 0, 0], ["In", "8e", 0, 0.25, 0.2045], ["In", "16h", 0, 0.018, 0.6679], ["S", "16h", 0, 0.0066, 0.7493], ["S", "16h", 0, 0.0118, 0.0778], ["S", "16h", 0, 0.0217, 0.4129]], "relaxed_in": "r²SCAN", "starting_structure": "a measured one from the Crystallography Open Database"}, "values": {"host_band_gap_eV": 1.87, "stable_charges": [1, 0], "further_charges_may_be_stable": true, "transition_levels": [{"charges": "+1/0", "above_valence_band_eV": 1.85, "below_conduction_band_eV": 0.02, "kind": "shallow donor"}]}, "ground_state": {"method": "r²SCAN", "program": "our DFT code", "energy_above_hull_meV_per_atom": 0, "magnetic_order": "none"}, "notes_on_the_results": {"notes": ["VASP then ran HSE06 on two of the defect's structures and on the perfect cell, with the atoms held. Those are the states that were stable in r²SCAN or might become so, with any other spin that lay lowest in PBEsol but that neither of the two could hold, and the hybrid hasn't tested any other charge. The valence-band top is the perfect cell's highest level, moved by r²SCAN's step from its k-point to the true top, and the gap of 1.9 eV is HSE06's by our DFT code.", "As the Fermi level rises through the gap, the defect's charge goes from +1 to 0. (+1/0) is shallow: no deeper state of its electron was found, and a hydrogen-like model with a calculated band mass of 0.2 free-electron masses binds it by roughly 0.017 eV. No negative state was found to be stable in the gap.", "Counting from the valence-band top, the study from r²SCAN's energies, in the same gap, has (+1/0) shallow, about 0.017 eV from the conduction-band bottom by a hydrogen-like model.", "At a charge of +1, it has 6 S at 2.48 to 2.75 Å, where In had 6 S at 2.56 to 2.71 Å.", "In HSE06 some of the charge is in a band at a charge of 0, so that state is left out.", "Where Zr has a partly filled d or f shell, its levels are less sure, since its structures and spins come from semilocal functionals, and a hybrid too can misplace such a shell. At a charge of −1 the extra electrons spread widely from each of the search's usual starting structures that settled in PBEsol, whose conduction band lies too low. So four distorted starting structures were relaxed again at a k-point where that band lies 0.54 eV higher. None gave a settled structure with those electrons localised in the gap. A DX centre isn't ruled out.", "These further numbers aren't settled. A state at a charge of 0 isn't counted, since some of the charge is in a band. If it is counted, then by HSE06's own states, at +1 and 0, (+1/0) lies 0.46 eV inside the conduction band. The energy of so spread an electron depends on the cell. At its one k-point, the perfect crystal's lowest empty level lies 0.64 eV above the conduction-band bottom, and the electron gains up to 0.07 eV by exchange with itself."]}, "run_times": {"this_property": ["Our DFT code, r²SCAN single point (40 atoms, 9 k-points): 25 s on 4 vCPUs (Intel Xeon Platinum 8259CL).", "Our DFT code, HSE06 single point with band energies (40 atoms, 9 k-points, bands at 1 k-point): 75 s on 32 vCPUs (AMD EPYC).", "Our DFT code, r²SCAN single point with band energies (40 atoms, 25 k-points, bands at 4 k-points): 55 s on 4 vCPUs (Intel Xeon Platinum 8259CL).", "Our DFT code, r²SCAN DFPT Γ-point phonons, permittivity and Born charges with their ground state (40 atoms, 25 k-points, further k-points of its own for the field's response): 10 s on one H100 GPU.", "pydefect, finite-size charge corrections, 20 runs: 2 to 6 s each on 4 vCPUs (AMD EPYC), summing to 70 s.", "Its runs, timed or not, include those on the perfect crystal, and the semilocal search for the defect's structures."]}}